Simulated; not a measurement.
{"formula": "KCu2NbSe4", "space_group": "Ama2", "property": "orbital make-up of the electronic states", "method": {"name": "r²SCAN+rVV10, with Löwdin's projections of the states", "program": "our DFT code", "known_error": "In our tests on 61 crystals, our DFT code and VASP agreed within 0.05 eV on a centre and 1 point on a share nine times in ten, but another choice of orbitals often changes a share by 10 to 60% of itself, and typically moves a centre by 0.1 eV, or by 0.3 for an early metal's d and 0.7 for a metal's p."}, "notes": ["Our DFT code projects the states on free atoms' orbitals, made orthogonal by Löwdin's method, and our own script averages over energy, so counts and shares are approximate.", "A shell's centre is the mean energy of the middle 80% of its filled states, over all its element's atoms, and its marks are the means around their 10% and 90% points. Its count includes its share of the bonds, so a formally empty shell has one too.", "Energies are from the valence-band top, and states are counted down to −12 eV, or −17 for K 3p, Nb 4d and Se 4p. A shell may have gaps between its marks, so its centre is a mean and needn't be a level. Weight in a distant band can pull a mark far out, and the centre too.", "The shares of the highest filled and the lowest empty state are means over any states that are degenerate with them. Those within 0.3 eV can differ, since a flatter band nearby can outweigh that state.", "The rest of the states lies in shells that aren't named, such as most elements' outer s, or in no orbital, as between the atoms. Most metals' empty p shells aren't projected on, so their neighbours' counts and shares take in part of that weight.", "These states are calculated without spin–orbit coupling, which would split Se 4p.", "The remaining notes are on the crystal's structure and ground state.", "r²SCAN+rVV10 puts Cu's and Ag's filled d levels too high, so such a compound's gap is typically 0.6 to 1.1 eV too narrow, and can close."], "values": {"filled_shells": {"K 3p": {"electrons_per_atom": 6.0, "centre_eV": -14.14, "lower_mark_eV": -14.2, "upper_mark_eV": -14.0}, "Cu 3d": {"electrons_per_atom": 9.7, "centre_eV": -2.31, "lower_mark_eV": -3.8, "upper_mark_eV": -1.0}, "Nb 4d": {"electrons_per_atom": 4.2, "centre_eV": null, "lower_mark_eV": null, "upper_mark_eV": -1.2}, "Se 4p": {"electrons_per_atom": 4.6, "centre_eV": -2.9, "lower_mark_eV": -4.7, "upper_mark_eV": -0.7}}, "shares_within_0.3_eV_of_the_valence_band_top_percent": {"Se 4p": 62, "Cu 3d": 33, "Nb 4d": 3, "the rest": 2}, "shares_within_0.3_eV_of_the_conduction_band_bottom_percent": {"Nb 4d": 54, "Se 4p": 29, "Cu 3d": 7, "the rest": 11}, "shares_of_the_highest_filled_state_percent": {"Se 4p": 64, "Cu 3d": 30, "Nb 4d": 5, "the rest": 2}, "shares_of_the_lowest_empty_state_percent": {"Nb 4d": 50, "Se 4p": 29, "Cu 3d": 8, "the rest": 14}}, "structure": {"cell": {"a": 7.62, "b": 18.814, "c": 5.639}, "sites": [["K", "4b", 0.25, 0.1822, 0], ["Cu", "4a", 0, 0, 0.2634], ["Cu", "4b", 0.25, 0.3929, 0.2453], ["Nb", "4b", 0.25, 0.3895, 0.7454], ["Se", "4b", 0.25, 0.2868, 0.4904], ["Se", "4b", 0.25, 0.4972, 0.4972], ["Se", "8c", 0.0089, 0.1076, 0.4964]], "relaxed_in": "r²SCAN+rVV10", "starting_structure": "a measured one from the Crystallography Open Database"}, "ground_state": {"method": "r²SCAN+rVV10", "program": "our DFT code", "energy_above_hull_meV_per_atom": 0, "magnetic_order": "none"}, "notes_on_the_results": {"notes": ["Part of Nb 4d lies far down, among the s bands, which pull its lower mark down to −7.9 eV, and can pull its centre too, which comes out at −3.06 eV, so neither is given as a value.", "The highest energy at which K 3p holds most of the states is −14.08 eV, and the next band begins 0.15 eV above that."]}, "run_times": {"this_property": ["Our DFT code, r²SCAN+rVV10 single point with density of states (16 atoms, 100 k-points, 800-point k-mesh for the density of states): 2.4 min on 16 vCPUs (AMD EPYC)."]}}